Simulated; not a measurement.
{"formula": "YCuMgSe3", "space_group": "P2_1/m", "property": "infrared spectrum", "method": {"name": "r²SCAN, from the harmonic vibrations at Γ and the Born charges", "program": "dft", "known_error": "In our tests of r²SCAN on 200 measured infrared and Raman lines of 41 crystals, half of the frequencies were within 1.6% and nine in ten within 7%, soft ones worst, but no intensity was compared with a measurement."}, "notes": ["By symmetry, the optical modes are 12Ag + 6Bg, seen in Raman spectra alone; and 5Au + 10Bu, seen in infrared spectra alone.", "Only a few kinds of bond are examined in naming a mode's motion, so it may also stretch others.", "The lines are at their harmonic, transverse frequencies. Stability away from Γ wasn't calculated. Intensities are areas, averaged over directions and for a mole of the formula as it's written. A relative one has the largest as 100, and is null where symmetry forbids the line. Brackets give the direction of the field that is absorbed. Only the main shares of the kinetic energy are given.", "The remaining notes are on the crystal's structure and ground state.", "r²SCAN puts Cu's and Ag's filled d levels too high, so such a compound's gap is typically 0.6 to 1.1 eV too narrow, and can close."], "structure": {"cell": {"a": 7.86, "b": 3.864, "c": 8.672, "beta": 102.26}, "sites": [["Y", "2e", 0.185, 0.25, 0.2451], ["Cu", "2e", 0.0768, 0.25, 0.5764], ["Mg", "2e", 0.6618, 0.25, 0.1612], ["Se", "2e", 0.0919, 0.25, 0.8615], ["Se", "2e", 0.5824, 0.25, 0.8463], ["Se", "2e", 0.7506, 0.25, 0.4873]], "relaxed_in": "r²SCAN", "starting_structure": "a calculated one from the Alexandria database"}, "values": {"infrared_active_lines": 15, "strongest_line_cm-1": 187, "its_intensity_km_per_mol": 511, "total_intensity_km_per_mol": 2014, "highest_polar_longitudinal_frequency_cm-1": 278, "lines": [{"frequency_cm-1": 55, "symmetry": "Bu (⊥ b)", "relative_intensity": 1, "raman_active": false, "kinetic_energy": "Se 48%, Cu 38%"}, {"frequency_cm-1": 65, "symmetry": "Au (∥ b)", "relative_intensity": 0, "raman_active": false, "kinetic_energy": "Cu 50%, Se 41%"}, {"frequency_cm-1": 68, "symmetry": "Ag", "relative_intensity": null, "raman_active": true, "kinetic_energy": "Se 46%, Y 40%"}, {"frequency_cm-1": 71, "symmetry": "Bg", "relative_intensity": null, "raman_active": true, "kinetic_energy": "Y 48%, Se 44%"}, {"frequency_cm-1": 83, "symmetry": "Ag", "relative_intensity": null, "raman_active": true, "kinetic_energy": "Y 43%, Se 40%"}, {"frequency_cm-1": 97, "symmetry": "Bu (⊥ b)", "relative_intensity": 5, "raman_active": false, "kinetic_energy": "Se 50%, Cu 36%"}, {"frequency_cm-1": 100, "symmetry": "Ag", "relative_intensity": null, "raman_active": true, "kinetic_energy": "Se 77%"}, {"frequency_cm-1": 104, "symmetry": "Bg", "relative_intensity": null, "raman_active": true, "kinetic_energy": "Se 78%, Cu 15%"}, {"frequency_cm-1": 112, "symmetry": "Ag", "relative_intensity": null, "raman_active": true, "kinetic_energy": "Cu 48%, Se 45%"}, {"frequency_cm-1": 114, "symmetry": "Bu (⊥ b)", "relative_intensity": 15, "raman_active": false, "kinetic_energy": "Y 48%, Se 45%"}, {"frequency_cm-1": 118, "symmetry": "Au (∥ b)", "relative_intensity": 10, "raman_active": false, "kinetic_energy": "Se 79%, Cu 16%", "motion": "stretches Cu–Se"}, {"frequency_cm-1": 123, "symmetry": "Bg", "relative_intensity": null, "raman_active": true, "kinetic_energy": "Se 94%"}, {"frequency_cm-1": 126, "symmetry": "Au (∥ b)", "relative_intensity": 2, "raman_active": false, "kinetic_energy": "Se 66%, Y 18%"}, {"frequency_cm-1": 131, "symmetry": "Au (∥ b)", "relative_intensity": 37, "raman_active": false, "kinetic_energy": "Y 51%, Se 32%"}, {"frequency_cm-1": 134, "symmetry": "Ag", "relative_intensity": null, "raman_active": true, "kinetic_energy": "Cu 71%, Se 26%"}, {"frequency_cm-1": 143, "symmetry": "Bg", "relative_intensity": null, "raman_active": true, "kinetic_energy": "Y 42%, Se 26%, Mg 26%"}, {"frequency_cm-1": 147, "symmetry": "Bu (⊥ b)", "relative_intensity": 31, "raman_active": false, "kinetic_energy": "Se 63%, Cu 28%", "motion": "stretches Cu–Se"}, {"frequency_cm-1": 156, "symmetry": "Ag", "relative_intensity": null, "raman_active": true, "kinetic_energy": "Se 53%, Y 34%"}, {"frequency_cm-1": 163, "symmetry": "Bu (⊥ b)", "relative_intensity": 24, "raman_active": false, "kinetic_energy": "Se 64%, Cu 28%", "motion": "stretches Cu–Se"}, {"frequency_cm-1": 170, "symmetry": "Ag", "relative_intensity": null, "raman_active": true, "kinetic_energy": "Se 91%", "motion": "stretches Cu–Se"}, {"frequency_cm-1": 170, "symmetry": "Bu (⊥ b)", "relative_intensity": 66, "raman_active": false, "kinetic_energy": "Se 54%, Y 39%"}, {"frequency_cm-1": 175, "symmetry": "Ag", "relative_intensity": null, "raman_active": true, "kinetic_energy": "Se 75%, Y 17%"}, {"frequency_cm-1": 179, "symmetry": "Bu (⊥ b)", "relative_intensity": 30, "raman_active": false, "kinetic_energy": "Se 78%"}, {"frequency_cm-1": 185, "symmetry": "Bg", "relative_intensity": null, "raman_active": true, "kinetic_energy": "Cu 58%, Se 24%, Mg 18%", "motion": "stretches Cu–Se"}, {"frequency_cm-1": 187, "symmetry": "Au (∥ b)", "relative_intensity": 100, "raman_active": false, "kinetic_energy": "Mg 71%, Se 25%"}, {"frequency_cm-1": 193, "symmetry": "Bg", "relative_intensity": null, "raman_active": true, "kinetic_energy": "Mg 44%, Se 34%, Cu 16%"}, {"frequency_cm-1": 193, "symmetry": "Bu (⊥ b)", "relative_intensity": 6, "raman_active": false, "kinetic_energy": "Se 59%, Cu 30%", "motion": "stretches Cu–Se"}, {"frequency_cm-1": 194, "symmetry": "Ag", "relative_intensity": null, "raman_active": true, "kinetic_energy": "Se 69%"}, {"frequency_cm-1": 200, "symmetry": "Ag", "relative_intensity": null, "raman_active": true, "kinetic_energy": "Se 58%, Cu 20%, Y 20%"}, {"frequency_cm-1": 219, "symmetry": "Ag", "relative_intensity": null, "raman_active": true, "kinetic_energy": "Mg 67%, Se 18%"}, {"frequency_cm-1": 223, "symmetry": "Bu (⊥ b)", "relative_intensity": 41, "raman_active": false, "kinetic_energy": "Mg 75%, Se 21%"}, {"frequency_cm-1": 250, "symmetry": "Bu (⊥ b)", "relative_intensity": 26, "raman_active": false, "kinetic_energy": "Mg 80%"}, {"frequency_cm-1": 254, "symmetry": "Ag", "relative_intensity": null, "raman_active": true, "kinetic_energy": "Mg 87%"}]}, "ground_state": {"method": "r²SCAN", "program": "dft", "energy_above_hull_meV_per_atom": 24, "magnetic_order": "none"}, "notes_on_the_results": {"notes": ["The Born charges, as means over directions and each element's atoms, are 4.01 for Y, 0.61 for Cu, 2.54 for Mg and −2.39 for Se. A line's dipole needn't follow from the mean Born charges, since their principal values run from 2.97 to 4.77 for Y and from −3.16 to −1.42 for Se."]}, "run_times": {"this_property": ["r²SCAN DFPT Γ-point phonons, permittivity and Born charges with their ground state (12 atoms, 80 k-points, further k-points of its own for the field's response): 2.8 min on 16 vCPUs (Intel Xeon)."]}}